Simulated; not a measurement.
{"formula": "MgMn(CO3)2", "space_group": "R-3", "property": "surface energy and band edges", "of": {"face": "(0 1 -1 2)", "termination": "half a plane of C2O2, with 2 O at 0.94 Å beneath it as cut"}, "method": {"name": "r²SCAN+U (U = 1.7 eV on Mn) on a slab, with HSE06 for the band edges that are marked so", "program": "dft", "known_error": "Magnets with a gap are untested, and on ten faces of other crystals ionisation energies were on average 0.8 eV too low in r²SCAN and 0.4 eV off in HSE06, and up to 1.7 and 1.1 too low. No slab in those tests had a U."}, "notes": ["The slab was started in the crystal's magnetic order, and no other was tried at the face.", "The moments are sizes, for each element's outermost atoms, however deep those lie. Each is within a sphere whose radius is about 0.4 of its atom's shortest bond, so a change in that bond at the face changes the value by that alone.", "The cut leaves half of one plane on each side, and a face that ends in a whole plane can have very different values.", "The cut breaks 7.4 C–O (1.29 Å) and 7.4 Mn–O (2.21 Å) bonds per nm², for the two new faces together.", "With a U, the d or f electrons at a face may have several states, and no other was sought.", "The slab is bare and stoichiometric. A learned potential (PET-OMat) chose its cut and starting positions, from which r²SCAN+U relaxed it, with its middle held. A reconstruction may have been missed.", "The remaining notes are on the crystal's structure and ground state.", "In our tests on oxides of divalent Mn or Ni, the gap in r²SCAN with a U was mostly too narrow, by up to 1.8 eV.", "r²SCAN+U can choose the wrong magnetic order, or give one to a crystal that really has none."], "caution": "Some of these results are doubtful; see the notes after them.", "values": {"surface_energy_J_per_m2": 0.81, "ionisation_energy_eV": 7.18, "electron_affinity_eV": 2.67, "ionisation_energy_hse06_eV": 7.94, "electron_affinity_hse06_eV": 2.3, "gap_at_face_eV": 4.51, "tensile_surface_stress_averaged_over_directions_N_per_m": 1.0, "outer_atoms_move_out_from_slab_middle_A": {"O": -0.22, "C": -0.6}, "moment_within_spheres_of_topmost_atoms_μB": {"Mn": 4.25}, "their_moment_within_spheres_in_the_crystal_μB": {"Mn": 4.32}}, "structure": {"cell": {"a": 4.71, "c": 15.28}, "sites": [["Mg", "3a", 0, 0, 0], ["Mn", "3b", 0, 0, 0.5], ["C", "6c", 0, 0, 0.2529], ["O", "18f", 0.0135, 0.2793, 0.7474]], "relaxed_in": "r²SCAN+U (U = 1.7 eV on Mn)", "starting_structure": "a calculated one from the Materials Project", "slab": {"atoms": 100, "thickness_A": 18.0, "surface_cell": {"a": 5.77, "b": 9.42, "gamma": 90.0}}}, "ground_state": {"method": "r²SCAN+U", "program": "dft", "energy_above_hull_meV_per_atom": 0, "magnetic_order": "antiferromagnetic"}, "notes_on_the_results": {"notes": ["Relaxing forms new C–O bonds of 1.31 Å in place of severed ones.", "It moves O atoms by up to 1.1 Å, so the values are of a face that has rearranged, and may no longer end as it was cut.", "Another cut of this face gives 0.81 J/m²."]}, "run_times": {"this_property": ["The learned potential PET-OMat, first guess at the structure, which DFT may not use (20 atoms): 7 s on 4 vCPUs (Intel Xeon).", "The learned potential PET-OMat, screening and relaxations of candidate slabs, 4 runs: from 77 s (at most 96 atoms, 1 face) to 8.5 min (at most 200 atoms, 5 faces) on 16 vCPUs (AMD EPYC), summing to 18 min.", "r²SCAN+U relaxation in a fixed cell, 8 runs (spin-polarised, cell with vacuum): from 37 s (80 atoms, 4 k-points, 4 steps) to 4.2 min (120 atoms, 8 k-points, 6 steps) on 16 vCPUs (Intel Xeon), summing to 15 min.", "r²SCAN+U single point, 15 runs (spin-polarised): from 6 s (20 atoms, 81 k-points) to 1.9 min (100 atoms, 12 k-points, cell with vacuum) on 16 vCPUs, summing to 13 min.", "r²SCAN+U single point with band energies, 5 runs (spin-polarised): from 10 s (20 atoms, 48 k-points, bands at 1 k-point) to 6.9 min (100 atoms, 12 k-points, bands at 22 k-points, cell with vacuum) on 16 vCPUs (Intel Xeon), summing to 21 min.", "r²SCAN+U single point with band energies (20 atoms, 30 k-points, bands at 1 k-point, spin-polarised): 15 s on 4 vCPUs (Intel Xeon).", "HSE06 single point with band energies (20 atoms, 30 k-points, bands at 5 k-points, spin-polarised): 39 s on 16 vCPUs (Intel Xeon).", "HSE06 single point, 4 runs (spin-polarised, cell with vacuum): from 2.6 min (80 atoms, 4 k-points) to 6.5 min (80 atoms, 6 k-points) on 16 vCPUs (Intel Xeon), summing to 18 min.", "Together these used 23 vCPU-hours.", "These runs were for 4 cuts of its faces together."]}}